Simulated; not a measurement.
{"formula": "CaYPt4", "space_group": "F-43m", "property": "relaxed structure and formation energy", "method": {"name": "r²SCAN", "program": "our DFT code", "known_error": "On alloys and other crystals with few anions or none in our tests, it missed measured formation enthalpies by 0.05 eV per atom and volumes by 1.5% on average. Its competing phases and elements may have used any of our builds. Put on one zero, their energies agreed within 0.13 meV per atom in nine of ten, but about one magnetic run in fifty ended in another state."}, "notes": ["A learned potential took the relaxation's first steps, and DFT finished it. No distortion of lower symmetry was looked for, except any that an order of spins or orbitals brings, so the crystal may be unstable against one.", "The values with spin–orbit coupling rest on a further run, with no atom moved. All the others leave it out. In our tests on six compounds, our DFT code and VASP differed by 0.01 eV per atom on average in the coupling's effect on the formation energy.", "The hull is built from a list of measured and predicted phases of these elements, in the same method. Most of those were relaxed by a learned potential and then loosely by DFT, which in a few left the potential's cell as it was.", "In our tests the cohesive energies of 22 transition metals missed by 0.4 eV per atom on average, and a compound carries its elements' errors in proportion.", "The states at the Fermi level are averaged over about 0.1 eV.", "The formation energy is relative to fcc Ca, hcp Y (ferromagnetic in r²SCAN, unlike the real metal; the moments lower that metal by about 40 meV per Y atom) and fcc Pt.", "Our list of phases has no other structure of this formula, so none was compared."], "structure": {"cell": {"a": 7.645}, "sites": [["Ca", "4a", 0, 0, 0], ["Y", "4c", 0.25, 0.25, 0.25], ["Pt", "16e", 0.6252, 0.6252, 0.6252]], "relaxed_in": "r²SCAN", "before_relaxation": {"source": "a calculated one from the Alexandria database", "space_group": "F-43m", "cell": {"a": 7.701}, "sites": [["Ca", "4a", 0, 0, 0], ["Y", "4c", 0.25, 0.25, 0.25], ["Pt", "16e", 0.6252, 0.6252, 0.6252]]}}, "values": {"formation_energy_eV_per_atom": -1.099, "energy_above_hull_meV_per_atom": 22, "cohesive_energy_eV_per_atom": 5.92, "band_gap_eV": 0.0, "states_at_fermi_level_per_eV_per_atom": 0.71, "unenhanced_sommerfeld_coefficient_mJ_per_K2_per_mol_of_atoms": 1.67, "density_g_per_cm3": 13.51, "volume_Å3_per_atom": 18.62, "magnetic_order": "none", "formation_energy_with_spin_orbit_eV_per_atom": -1.081, "band_gap_with_spin_orbit_eV": 0.0, "states_at_fermi_level_with_spin_orbit_per_eV_per_atom": 0.8, "dimensions_of_bonding": 3, "is_polar": false, "nearest_neighbours_Å": {"Pt–Pt": 2.7, "Ca–Pt": 3.17, "Y–Pt": 3.17}, "neighbours": {"Ca": "12 Pt at 3.17 Å and 4 Y at 3.31 Å", "Y": "12 Pt at 3.17 Å and 4 Ca at 3.31 Å", "Pt": "6 Pt (3 at 2.70 and 3 at 2.71 Å), 3 Ca at 3.17 Å and 3 Y at 3.17 Å [icosahedron]"}, "lowest_mixture_of_other_formulas": [{"formula": "CaPt2", "space_group": "Fd-3m", "share_of_atoms": 0.5, "formation_energy_eV_per_atom": -1.024, "structure_is_from": "the Materials Project"}, {"formula": "YPt2", "space_group": "Cmcm", "share_of_atoms": 0.5, "formation_energy_eV_per_atom": -1.216, "structure_is_from": "our own calculations"}], "energy_above_that_mixture_meV_per_atom": 22}, "notes_on_the_results": {"notes": ["The YPt₂ in the mixture lies 45 meV per atom below a measured form, which is in space group Fd-3m (COD 2310882).", "The relaxed crystal is itself among the listed phases, one from Alexandria.", "No lower state came from starting with parallel or opposed spins."]}, "run_times": {"relaxation_and_ground_state": ["The learned potential PET-MAD, first guess at the structure, which DFT may not use (6 atoms): 12 s on 4 vCPUs (Intel Xeon).", "Our DFT code, r²SCAN single point, 10 runs: from 6 s (6 atoms, 7×7×7 k-mesh, light settings) to 25 s (12 atoms, 216 k-points, spin-polarised, light settings) on 4 vCPUs (AMD EPYC), summing to 2.2 min.", "Our DFT code, r²SCAN single point (12 atoms, 216 k-points, spin-polarised, light settings): 11 s on 16 vCPUs (AMD EPYC).", "Our DFT code, r²SCAN relaxation (6 atoms, 7×7×7 k-mesh, 4 steps): 8 s on 4 vCPUs (AMD EPYC).", "Our DFT code, r²SCAN single point with band energies (6 atoms, 432 k-points, bands at 72 k-points): 13 s on 4 vCPUs (AMD EPYC).", "Our DFT code, r²SCAN single point with density of states (6 atoms, 6×6×6 k-mesh, 12×12×12 k-mesh for the density of states): 9 s on 4 vCPUs (AMD EPYC).", "Our DFT code, r²SCAN+SOC single point with density of states (6 atoms, 6×6×6 k-mesh, 12×12×12 k-mesh for the density of states): 12 s on 16 vCPUs (AMD EPYC).", "Together these used 18 vCPU-minutes."]}}